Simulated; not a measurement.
{"formula": "NaBF4", "space_group": "Cmcm", "property": "band gap under pressure", "method": {"name": "r²SCAN, from cells of slightly less and more volume with the shape and atoms relaxed, at 0 K", "program": "dft", "known_error": "In our tests of r²SCAN on nine mostly stiff crystals without moments, the gap's dE/d ln V was on average 1.0 eV from the measured one and its dE/dP 7 meV per GPa, though a soft crystal's error per GPa can be many times that."}, "notes": ["The remaining notes are on the crystal's structure and ground state.", "The gap of a halide in r²SCAN is typically 25 to 35% too narrow, by our tests."], "values": {"gap_slope_with_pressure_meV_per_GPa": 157, "gap_slope_with_log_volume_eV": -4.57, "least_direct_gap_slope_with_log_volume_eV": -5.1, "hydrostatic_bulk_modulus_GPa": 29.1}, "structure": {"cell": {"a": 6.772, "b": 6.082, "c": 6.77}, "sites": [["Na", "4c", 0, 0.1481, 0.25], ["B", "4c", 0, 0.6515, 0.25], ["F", "8f", 0, 0.213, 0.5824], ["F", "8g", 0.1679, 0.5174, 0.25]], "relaxed_in": "r²SCAN", "starting_structure": "a measured one from the Crystallography Open Database"}, "ground_state": {"method": "r²SCAN", "program": "dft", "energy_above_hull_meV_per_atom": 0, "band_gap_eV": 9.11, "magnetic_order": "none"}, "notes_on_the_results": {"notes": ["With 2% less and more volume (steps of 0.02 in ln V), and the shape and atoms relaxed, the pressure changes by +0.61 and −0.55 GPa, which is a bulk modulus of 29.1 GPa. Each 1% of volume changes a by 0.35%, b by 0.35% and c by 0.30%.", "The r²SCAN gap changes by +92 meV when squeezed and by −91 meV when stretched, so dE/d ln V is −4.57 eV and dE/dP is 157.3 meV per GPa.", "The least direct gap changes by +103 meV when squeezed and by −101 meV when stretched, so its dE/d ln V is −5.10 eV and its dE/dP is 175.6 meV per GPa."]}, "run_times": {"this_property": ["r²SCAN relaxation in a fixed cell, 6 runs (12 atoms, 256 k-points): from 5 s (2 steps) to 10 s (4 steps) on 16 vCPUs (AMD EPYC), summing to 44 s.", "r²SCAN single point with band energies, 3 runs (12 atoms, 72 k-points, bands at 54 k-points): 8 s each on 4 vCPUs (AMD EPYC), summing to 24 s.", "Together these used 13 vCPU-minutes."]}}